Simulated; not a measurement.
{"series": "CH3CH2OH* + F* → CH3CH2O* + HF*, on the clean faces of conductors", "what_changes": "the face", "about": "These values are gathered from the members' own records, and the series may have further members that aren't given here. A pair of members is compared in the methods that have both. The methods disagree on it if two put it in opposite orders, each by more than any stated margin, and it's otherwise too close to tell if one is within that margin. Signs are counted likewise. A percentage is null where the mean size is within the margin. Agreement between methods doesn't show that they're right.", "quantities": [{"quantity": "the reaction's energy, in eV", "methods_and_checks": ["Plane-wave PAW DFT. rev-vdW-DF2 made the structures and vibrations, from starts that learned potentials proposed, and r²SCAN+rVV10, optB88-vdW and RPBE are single points on those structures. optB88-vdW is close kin to rev-vdW-DF2, so their agreement shows little, and RPBE has no dispersion, so it binds large fragments too weakly. A star marks what is adsorbed. Each fragment is alone in its cell on a clean face, where a film that grows is crowded and rough. Energies are electronic, with no zero-point energy unless they say so. Against 9 binding energies of H, O and small molecules on Ru, Rh and Ir, derived from measurements, the mean absolute error was 0.33 eV (29% of the mean size) in rev-vdW-DF2, 0.49 (43%) in r²SCAN+rVV10, 0.33 (29%) in optB88-vdW and 0.29 (25%) in RPBE. In rev-vdW-DF2, all of them were too strong. RPBE's error is mostly that of NH₃ and two alkanes, which it binds too weakly or not at all. In rev-vdW-DF2, 7 differences between them of over 0.2 eV (0.61 on average) were 25% off, and 100% had the right sign. So rev-vdW-DF2 missed our pass mark (0.2 eV and 25%, with differences under 50% off and 85% right in sign). Trends between faces are barely tested. No measured case had a halogen, a precursor or a large ligand, or was on Mo or a compound."], "members": [{"member": "Ir(111)", "rev-vdW-DF2": 0.18, "r²SCAN+rVV10": 0.26, "optB88-vdW": 0.22, "RPBE": 0.15}, {"member": "Mo(110)", "rev-vdW-DF2": 0.07, "r²SCAN+rVV10": 0.16, "optB88-vdW": 0.11, "RPBE": 0.05}, {"member": "Pt(111)", "rev-vdW-DF2": -0.04, "r²SCAN+rVV10": -0.08, "optB88-vdW": 0.01, "RPBE": 0.06}, {"member": "Rh(111)", "rev-vdW-DF2": -0.03, "r²SCAN+rVV10": 0.12, "optB88-vdW": 0.01, "RPBE": -0.15}, {"member": "Ru(0001)", "rev-vdW-DF2": 0.04, "r²SCAN+rVV10": 0.11, "optB88-vdW": 0.08, "RPBE": 0.03}, {"member": "W(110)", "rev-vdW-DF2": 0.09, "r²SCAN+rVV10": 0.09, "optB88-vdW": 0.14, "RPBE": 0.19}], "agreement": {"margin": 0.05, "all methods but RPBE": {"on_each_member's_sign": {"agree": 3, "disagree": 0, "too_close_to_tell": 3}, "on_each_pair's_order": {"agree": 8, "disagree": 0, "too_close_to_tell": 7}}, "all methods": {"on_each_member's_sign": {"agree": 2, "disagree": 2, "too_close_to_tell": 2}, "on_each_pair's_order": {"agree": 5, "disagree": 2, "too_close_to_tell": 8}}, "r²SCAN+rVV10 against rev-vdW-DF2": {"on_each_member's_sign": {"agree": 3, "disagree": 0, "too_close_to_tell": 3}, "on_each_pair's_order": {"agree": 8, "disagree": 0, "too_close_to_tell": 7}, "mean_difference": 0.0583, "mean_absolute_difference_as_percent_of_the_mean_size": 95.6, "mean_absolute_difference_in_changes_between_members_as_percent_of_their_mean_size": 82.6}, "optB88-vdW against rev-vdW-DF2": {"on_each_member's_sign": {"agree": 3, "disagree": 0, "too_close_to_tell": 3}, "on_each_pair's_order": {"agree": 11, "disagree": 0, "too_close_to_tell": 4}, "mean_difference": 0.0433, "mean_absolute_difference_as_percent_of_the_mean_size": 57.8, "mean_absolute_difference_in_changes_between_members_as_percent_of_their_mean_size": 5.4}, "RPBE against rev-vdW-DF2": {"on_each_member's_sign": {"agree": 2, "disagree": 0, "too_close_to_tell": 4}, "on_each_pair's_order": {"agree": 8, "disagree": 0, "too_close_to_tell": 7}, "mean_difference": 0.00333, "mean_absolute_difference_as_percent_of_the_mean_size": 84.4, "mean_absolute_difference_in_changes_between_members_as_percent_of_their_mean_size": 100.7}}}, {"quantity": "the barrier, as the rise from the reactants to the highest of them, the top and the products, in eV", "methods_and_checks": ["Plane-wave PAW DFT. rev-vdW-DF2 made the structures and vibrations, from starts that learned potentials proposed, and r²SCAN+rVV10, optB88-vdW and RPBE are single points on those structures. optB88-vdW is close kin to rev-vdW-DF2, so their agreement shows little, and RPBE has no dispersion, so it binds large fragments too weakly. A star marks what is adsorbed. Each fragment is alone in its cell on a clean face, where a film that grows is crowded and rough. Energies are electronic, with no zero-point energy unless they say so. Against 15 barriers of small molecules on Ru, Rh, Ir and NiAl, derived from measurements (three are those of functionals that match molecular beams, one of them RPBE), the mean absolute error was 0.41 eV (46% of the mean size) in rev-vdW-DF2, 0.50 (55%) in r²SCAN+rVV10, 0.35 (39%) in optB88-vdW and 0.16 (18%) in RPBE. On average rev-vdW-DF2 put the 7 from the gas 0.56 eV (77%) too low, the 5 splittings on the surface 0.29 eV (31%) too low and the 3 recombinations 0.28 eV (22%) too high. In rev-vdW-DF2, 29 differences between them of over 0.2 eV (0.87 on average) were 58% off, and 86% had the right sign. So rev-vdW-DF2 missed our pass mark (0.2 eV and 25%, with differences under 50% off and 85% right in sign). RPBE met it. Trends between faces are barely tested. No measured case had a halogen, a precursor or a large ligand, or was on Mo or a silicide."], "members": [{"member": "Ir(111)", "note": "The minimum just before the top, with the reactants side by side, lies 0.59 eV below them apart, so the barrier from there is that much higher.", "rev-vdW-DF2": 0.18, "r²SCAN+rVV10": 0.26, "optB88-vdW": 0.22, "RPBE": 0.15}, {"member": "Mo(110)", "note": "The minimum just before the top, with the reactants side by side, lies 0.16 eV below them apart, so the barrier from there is that much higher.", "rev-vdW-DF2": 0.41, "r²SCAN+rVV10": 0.48, "optB88-vdW": 0.42, "RPBE": 0.43}, {"member": "Pt(111)", "note": "The minimum just before the top, with the reactants side by side, lies 0.59 eV below them apart, so the barrier from there is that much higher.", "rev-vdW-DF2": 0.0, "r²SCAN+rVV10": 0.0, "optB88-vdW": 0.01, "RPBE": 0.06}, {"member": "Rh(111)", "note": "The minimum just before the top, with the reactants side by side, lies 0.30 eV below them apart, so the barrier from there is that much higher.", "rev-vdW-DF2": 0.05, "r²SCAN+rVV10": 0.18, "optB88-vdW": 0.07, "RPBE": 0.0}, {"member": "Ru(0001)", "note": "The minimum just before the top, with the reactants side by side, lies 0.34 eV below them apart, so the barrier from there is that much higher.", "rev-vdW-DF2": 0.14, "r²SCAN+rVV10": 0.19, "optB88-vdW": 0.16, "RPBE": 0.15}, {"member": "W(110)", "note": "The minimum just before the top, with the reactants side by side, lies 0.28 eV below them apart, so the barrier from there is that much higher.", "r²SCAN+rVV10": 0.39, "optB88-vdW": 0.38, "RPBE": 0.44}]}]}